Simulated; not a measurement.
{"formula": "SrCu2O2", "space_group": "I4_1/amd", "property": "core-level binding energy in X-ray photoemission", "of": {"line": "Cu 2p3/2"}, "method": {"name": "HSE06 without the valence electrons' spin–orbit coupling, with a core electron taken out of one atom in a supercell of 80 atoms, and the valence electrons relaxed (ΔSCF)", "program": "dft", "known_error": "In our tests without moments, this calculation in HSE06 put 15 measured lines of elements past Ti too low by 0.4 to 2.8 eV, so only differences between one element's crystals should be set against measurements."}, "notes": ["The hole leaves the supercell charged. The DFT code adds 0.35 eV for its periodic images, with the electrons' permittivity of 5.3 to 5.7 that it gives in r²SCAN.", "Counted from the valence band's top, an energy tells as much of that top as of the atom's charge, and a spectrum that is counted from the Fermi level would lie higher.", "The energies are the calculation's own, with no measured line to set their scale. In the supercell, the DFT code's search for a lower state of the electrons was off. Satellites, vibrations and surfaces are left out.", "The remaining notes are on the crystal's structure and ground state.", "r²SCAN binds monovalent Cu in oxides too weakly against divalent Cu and the metal, by about 0.1 eV for each Cu atom in our test against measurement. So it makes Cu₂O unstable against CuO and Cu, though the real one is stable.", "r²SCAN puts Cu's and Ag's filled d levels too high, so such a compound's gap is typically 0.8 to 1.5 eV too narrow, and can close."], "values": {"binding_energy_from_the_valence_band_top_eV": 929.58, "counted_from": "the valence band's top"}, "structure": {"origin_choice": 2, "cell": {"a": 5.458, "c": 9.796}, "sites": [["Sr", "4a", 0, 0.75, 0.125], ["Cu", "8d", 0, 0, 0.5], ["O", "8e", 0, 0.25, 0.1251]], "relaxed_in": "r²SCAN", "starting_structure": "a calculated one from the Materials Project"}, "ground_state": {"method": "r²SCAN", "program": "dft", "energy_above_hull_meV_per_atom": 29, "magnetic_order": "none"}, "notes_on_the_results": {"notes": ["The same calculation in plain r²SCAN gives 935.70 eV. Part of that difference is the core's own, and alike in all of the element's crystals."]}, "run_times": {"this_property": ["HSE06 single point (10 atoms, 72 k-points): 50 s on 16 vCPUs (Intel Xeon).", "r²SCAN DFPT permittivity and Born charges with their ground state (10 atoms, 147 k-points, 256-point k-mesh for the field's response in a reduced basis): 4.3 min on 16 vCPUs (Intel Xeon).", "pydefect, image-charge correction: 2 s on 4 vCPUs (Intel Xeon).", "HSE06 ΔSCF core-level binding energy from a ground state and a spin-polarised core-hole run (80 atoms, 9 k-points): 30 min on 32 vCPUs (AMD EPYC).", "r²SCAN single point (10 atoms, 72 k-points): 4 s on 4 vCPUs (AMD EPYC).", "r²SCAN ΔSCF core-level binding energy from a ground state and a spin-polarised core-hole run (80 atoms, 9 k-points): 2.3 min on 16 vCPUs (Intel Xeon).", "Together these used 18 vCPU-hours."]}}